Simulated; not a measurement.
{"formula": "Pd2Cu2As", "space_group": "C2/c", "property": "relaxed structure and formation energy", "method": {"name": "r²SCAN", "program": "dft", "known_error": "On compounds other than oxides and halides in our tests, it missed measured formation enthalpies by 0.06 eV per atom and volumes by 1.6% on average. Its competing phases and elements may have used any of our builds. Put on one zero, their energies agreed within 0.13 meV per atom in nine of ten, but about one magnetic run in fifty ended in another state."}, "notes": ["A learned potential took the relaxation's first steps, and DFT finished it. No distortion of lower symmetry was looked for, except any that an order of spins or orbitals brings, so the crystal may be unstable against one.", "The hull is built from a list of measured and predicted phases of these elements, in the same method. Most of those were relaxed by a learned potential and then loosely by DFT, which in a few left the potential's cell as it was.", "In our tests the cohesive energies of 22 transition metals missed by 0.4 eV per atom on average, and a compound carries its elements' errors in proportion.", "The states at the Fermi level are averaged over about 0.1 eV.", "The formation energy is relative to fcc Pd (ferromagnetic in r²SCAN, unlike the real metal; the moments lower that metal by about 10 meV per Pd atom), fcc Cu and black As (not its usual form)."], "values": {"formation_energy_eV_per_atom": -0.174, "energy_above_hull_meV_per_atom": 50, "cohesive_energy_eV_per_atom": 3.95, "band_gap_eV": 0.0, "states_at_fermi_level_per_eV_per_atom": 0.34, "unenhanced_sommerfeld_coefficient_mJ_per_K2_per_mol_of_atoms": 0.79, "density_g_per_cm3": 9.93, "volume_Å3_per_atom": 13.87, "magnetic_order": "none", "dimensions_of_bonding": 3, "is_polar": false, "nearest_neighbours_Å": {"Cu–As": 2.43, "Pd–As": 2.53}, "neighbours": {"Pd": "3 As (1 at 2.53, 1 at 2.55 and 1 at 2.92 Å), 6 Cu at 2.62 to 2.87 Å and 4 Pd (2 at 3.02, 1 at 3.05 and 1 at 3.19 Å)", "Cu": "2 As at 2.43 and 2.57 Å, 3 Cu (1 at 2.60, 1 at 2.62 and 1 at 2.75 Å) and 6 Pd at 2.62 to 2.87 Å [1 more As at 3.37 Å]", "As": "4 Cu (2 at 2.43 and 2 at 2.57 Å) and 6 Pd (2 at 2.53, 2 at 2.55 and 2 at 2.92 Å)"}, "lowest_mixture_of_other_formulas": [{"formula": "Pd7As3", "space_group": "R-3", "share_of_atoms": 0.545, "formation_energy_eV_per_atom": -0.376, "structure_is_by_analogy": true}, {"formula": "Cu", "share_of_atoms": 0.4}, {"formula": "PdAs2", "space_group": "Pa-3", "share_of_atoms": 0.054, "formation_energy_eV_per_atom": -0.345, "structure_is_from": "the Materials Project"}], "energy_above_that_mixture_meV_per_atom": 50}, "structure": {"cell": {"a": 8.914, "b": 5.076, "c": 6.609, "beta": 111.87}, "sites": [["Pd", "8f", 0.1648, 0.1078, 0.1438], ["Cu", "8f", 0.1123, 0.3722, 0.4598], ["As", "4e", 0, 0.7664, 0.25]], "relaxed_in": "r²SCAN", "before_relaxation": {"source": "a calculated one from the Alexandria database", "space_group": "C2/c", "cell": {"a": 8.984, "b": 5.087, "c": 6.816, "beta": 113.11}, "sites": [["Pd", "8f", 0.167, 0.111, 0.1431], ["Cu", "8f", 0.1113, 0.3705, 0.4571], ["As", "4e", 0, 0.7727, 0.25]]}}, "notes_on_the_results": {"notes": ["Through its 3 As, Pd shares edges with 2 Pd, and corners with 11 Pd (Pd–As–Pd 67 to 151°). That count leaves out Cu.", "Another structure of this formula, one built by analogy in space group Ccc2, lies 28 meV per atom above the crystal.", "No lower state came from starting with parallel spins."]}, "run_times": {"relaxation_and_ground_state": ["The learned potential PET-MAD, first guess at the structure, which DFT may not use (10 atoms): 12 s on 4 vCPUs (AMD EPYC).", "r²SCAN single point, 2 runs (10 atoms): 13 s (245 k-points, light settings) and 14 s (72 k-points, spin-polarised) on 4 vCPUs (AMD EPYC).", "r²SCAN single point, 3 runs (10 atoms): from 8 s (245 k-points, spin-polarised, light settings) to 13 s (700 k-points) on 16 vCPUs (AMD EPYC), summing to 31 s.", "r²SCAN relaxation (10 atoms, 300 k-points, 7 steps): 19 s on 16 vCPUs (AMD EPYC).", "r²SCAN single point with band energies (10 atoms, 320 k-points, bands at 447 k-points): 16 s on 16 vCPUs (AMD EPYC).", "Together these used 20 vCPU-minutes."]}}